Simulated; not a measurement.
{"formula": "Sr5P8", "space_group": "C2/m", "property": "relaxed structure and formation energy", "method": {"name": "r²SCAN+rVV10", "program": "dft", "known_error": "On compounds with a large volume per atom in our tests, it missed measured formation enthalpies by 0.06 eV per atom and volumes by 1.7% on average. Its competing phases and elements may have used any of our builds. Put on one zero, their energies agreed within 0.13 meV per atom in nine of ten, but about one magnetic run in fifty ended in another state."}, "notes": ["A learned potential took the relaxation's first steps, and DFT finished it. No distortion of lower symmetry was looked for, except any that an order of spins or orbitals brings, so the crystal may be unstable against one.", "The hull is built from a list of measured and predicted phases of these elements, in the same method. Most of those were relaxed by a learned potential and then loosely by DFT, which in a few left the potential's cell as it was.", "A label such as Sr1 counts that element's sites, in the structure's order.", "The formation energy is relative to fcc Sr (ferromagnetic in r²SCAN+rVV10, unlike the real metal; the moments lower that metal by about 8 meV per Sr atom) and black P (measured enthalpies usually start from red P or else from white P, which lies higher).", "Our list of phases has no other structure of this formula, so none was compared.", "The gap in r²SCAN+rVV10 is typically 20 to 30% too narrow, by our tests."], "values": {"formation_energy_eV_per_atom": -1.066, "energy_above_hull_meV_per_atom": 5, "cohesive_energy_eV_per_atom": 4.0, "band_gap_eV": 1.41, "gap_is_direct": false, "least_direct_gap_eV": 1.43, "density_g_per_cm3": 3.42, "volume_Å3_per_atom": 25.61, "magnetic_order": "none", "dimensions_of_bonding": 3, "is_polar": false, "nearest_neighbours_Å": {"P–P": 2.17, "Sr–P": 3.0}, "neighbours": {"Sr1": "6 P (4 at 3.00 and 2 at 3.34 Å) [2 more P at 3.49 Å]", "Sr2": "6 P (2 at 3.02, 2 at 3.06 and 2 at 3.23 Å) [2 more P at 3.55 Å]", "Sr3": "6 P (2 at 3.09, 2 at 3.10 and 2 at 3.11 Å) [SrP₆ octahedron, angles 82 to 97°]", "P1": "1 P at 2.17 Å and 5 Sr (2 at 3.06, 2 at 3.10 and 1 at 3.34 Å)", "P2": "4 P (1 at 2.17, 2 at 2.19 and 1 at 2.39 Å)", "P3": "1 P at 2.19 Å and 5 Sr at 3.00 to 3.23 Å"}, "lowest_mixture_of_other_formulas": [{"formula": "Sr3P4", "space_group": "Fdd2", "share_of_atoms": 0.754, "formation_energy_eV_per_atom": -1.16, "structure_is_from": "the Materials Project"}, {"formula": "SrP3", "space_group": "C2/m", "share_of_atoms": 0.246, "formation_energy_eV_per_atom": -0.798, "structure_is_from": "the Materials Project"}], "energy_above_that_mixture_meV_per_atom": 5}, "structure": {"cell": {"a": 7.219, "b": 12.406, "c": 7.826, "beta": 108.19}, "sites": [["Sr", "2a", 0, 0, 0], ["Sr", "4g", 0, 0.3234, 0], ["Sr", "4h", 0, 0.1651, 0.5], ["P", "4i", 0.2891, 0, 0.7391], ["P", "4i", 0.4481, 0, 0.3393], ["P", "8j", 0.2245, 0.3527, 0.7352]], "relaxed_in": "r²SCAN+rVV10", "before_relaxation": {"source": "a calculated one, made by putting other elements into a structure from the Materials Project or the Crystallography Open Database and relaxing it with the learned potential PET-OMat", "space_group": "C2/m", "cell": {"a": 7.261, "b": 12.498, "c": 7.877, "beta": 108.14}, "sites": [["Sr", "2a", 0, 0, 0], ["Sr", "4g", 0, 0.3244, 0], ["Sr", "4h", 0, 0.1651, 0.5], ["P", "4i", 0.2888, 0, 0.7389], ["P", "4i", 0.4477, 0, 0.3388], ["P", "8j", 0.2244, 0.3529, 0.7353]]}}, "notes_on_the_results": {"notes": ["Through their 6 P, Sr1 and Sr2 each share edges with 10 Sr, and corners with 4 Sr (Sr–P–Sr 167 to 168°). Through its 6 P, Sr3 shares edges with 9 Sr, and corners with 6 Sr (Sr–P–Sr 167 to 168°).", "The relaxed crystal is itself among the listed phases, one built by analogy with a form of Ca₅P₈.", "No moments survive from a start with parallel spins.", "The band gap is indirect, from a point near k = (0.65, 0, −0.37) to a point near k = (0.31, 1, −0.46). At their nearest, the two edges' k-points lie 0.14 Å⁻¹ apart. The least direct gap lies at a point near k = (0.67, 0, −0.47). Here k is in the reciprocal axes of the conventional cell."]}, "run_times": {"relaxation_and_ground_state": ["The learned potential PET-MAD, first guess at the structure, which DFT may not use (13 atoms): 9 s on 4 vCPUs (AMD EPYC).", "r²SCAN+rVV10 single point (13 atoms, 30 k-points, spin-polarised): 13 s on 4 vCPUs (AMD EPYC).", "r²SCAN+rVV10 single point (13 atoms, 120 k-points): 9 s on 16 vCPUs (AMD EPYC).", "r²SCAN+rVV10 relaxation (13 atoms, 30 k-points, 5 steps): 6 s on 16 vCPUs (AMD EPYC).", "r²SCAN+rVV10 single point with band energies, 2 runs (13 atoms, 30 k-points): 9 s (bands at 78 k-points) and 9 s (bands at 52 k-points) on 16 vCPUs (AMD EPYC).", "r²SCAN+rVV10 single point with band energies (13 atoms, 30 k-points, bands at 20 k-points): 12 s on 4 vCPUs (AMD EPYC).", "Together these used 11 vCPU-minutes."]}}